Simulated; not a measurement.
{"formula": "Ca3SnH2", "space_group": "Cmcm", "property": "lattice thermal conductivity", "of": {"temperature_K": 600}, "method": {"name": "the phonons' Boltzmann equation with three-phonon, four-phonon and isotope scattering, and wave-like tunnelling between branches, on forces from r²SCAN", "program": "The DFT code, phono3py 4.13 and FourPhonon 1.3, with our own scripts for the force constants", "known_error": "In our test of r²SCAN near 300 K on 7 crystals with such strongly damped phonons, it was typically a factor of 1.4 from the measured value, and mostly too low. None of those was a metal or a magnet, or held hydrogen."}, "notes": ["The conductivity is a mean over directions, for the perfect lattice as it is at 0 K, whether or not that survives to this temperature.", "The force constants were fitted to the forces in 118 randomly displaced supercells, with Born charges found by perturbation theory with r²SCAN.", "The strongest bonds set the cubic forces' share, which says little of a loosely held atom.", "The carriers' medians are weighted by the heat that each mode carries, and that of the free path needn't be the product of the other two. These medians follow whichever modes still carry the heat, so more scattering can raise them.", "Branches are counted from the lowest at each wavevector.", "The phonons' mesh has 770 wavevectors, and a listed mode's share of the heat is that of all its equivalent wavevectors together. The modes nearest Γ also stand for the longer waves that the mesh misses, so their shares, and those of the lowest frequencies, depend on the mesh. The four-phonon rates are sampled at random, so the lifetime and share of a mode that is scattered mostly that way can be far off.", "Tunnelling between branches is in the conductivity, and is left out of the shares of the heat and of the medians.", "Hydrogen's zero-point motion is large, and its effect on the force constants is left out. In our test, r²SCAN gave LiH 1.5 times its measured conductivity, and NaH 3 times a pressed pellet's.", "An element's sites are numbered in the order in which the structure lists them.", "Wavevectors q are in the reciprocal axes of the conventional cell. After ≡ comes the shortest equivalent one.", "The values leave out spin–orbit coupling."], "caution": "Some of these results are doubtful; see the notes after them.", "values": {"conductivity_W_per_m_K": 1.3, "conductivity_by_axis_W_per_m_K": {"a": 1.1, "b": 0.91, "c": 1.8}, "isotopically_pure_conductivity_W_per_m_K": 1.3, "conductivity_in_100_nm_grains_W_per_m_K": 1.1, "conductivity_by_axis_within_one_100_nm_grain_W_per_m_K": {"a": 1.0, "b": 0.79, "c": 1.4}, "frequency_below_which_heat_is_carried_in_100_nm_grains_cm-1": {"50%": 59, "90%": 217}, "percent_of_heat_by_the_lowest_three_branches_in_100_nm_grains": 54, "lattice_thermal_diffusivity_mm2_per_s": 0.77, "isochoric_heat_capacity_MJ_per_m3_K": 1.65, "heat_carriers": {"median_free_path_nm": 7.7, "median_speed_km_per_s": 2.4, "median_lifetime_ps": 3.2, "percent_of_heat_capacity_that_carries_half_the_heat": 1.0}, "frequency_below_which_heat_is_carried_cm-1": {"50%": 50, "90%": 201}, "percent_of_heat_by_frequency_cm-1": {"0 to 25": 16, "25 to 50": 34, "50 to 75": 15, "75 to 100": 5, "100 to 125": 6, "125 to 150": 5, "150 to 175": 5, "175 to 200": 4, "200 to 225": 3, "225 to 250": 4, "over 250": 3}, "percent_of_heat_by_branch": {"1": 20, "2": 24, "3": 18, "4": 4, "5": 1, "6": 1, "7 to 36": 32}, "modes_that_carry_the_most_heat": [{"branch": 3, "at": "q = (0, 0, 1/11)", "equivalent_wavevectors": 2, "frequency_cm-1": 31, "speed_km_per_s": 5.1, "lifetime_ps": 28, "percent_of_heat": 5.6}, {"branch": 1, "at": "q = (0, 1/5, 1/11)", "equivalent_wavevectors": 4, "frequency_cm-1": 22, "speed_km_per_s": 2.5, "lifetime_ps": 31, "percent_of_heat": 2.6}, {"branch": 3, "at": "q = (1/7, 0, 1/11)", "equivalent_wavevectors": 4, "frequency_cm-1": 43, "speed_km_per_s": 5.0, "lifetime_ps": 8.0, "percent_of_heat": 2.6}, {"branch": 2, "at": "q = (1/7, 1/5, 1/11)", "equivalent_wavevectors": 8, "frequency_cm-1": 28, "speed_km_per_s": 2.8, "lifetime_ps": 13, "percent_of_heat": 2.4}, {"branch": 1, "at": "q = (1/7, 0, 1/11)", "equivalent_wavevectors": 4, "frequency_cm-1": 21, "speed_km_per_s": 2.6, "lifetime_ps": 22, "percent_of_heat": 1.9}, {"branch": 2, "at": "q = (0, 0, 1/11)", "equivalent_wavevectors": 2, "frequency_cm-1": 21, "speed_km_per_s": 3.6, "lifetime_ps": 17, "percent_of_heat": 1.6}, {"branch": 1, "at": "q = (0, 0, 1/11)", "equivalent_wavevectors": 2, "frequency_cm-1": 19, "speed_km_per_s": 3.2, "lifetime_ps": 20, "percent_of_heat": 1.6}, {"branch": 2, "at": "q = (1/7, 0, 0)", "equivalent_wavevectors": 2, "frequency_cm-1": 20, "speed_km_per_s": 3.6, "lifetime_ps": 17, "percent_of_heat": 1.5}], "heat_capacity_weighted_anharmonic_linewidth_percent_of_frequency": 5.4, "cubic_forces_at_classical_thermal_displacements_percent_of_harmonic": 27, "four_phonon_percent_of_heat_carrying_phonons_scattering": 19, "tunnelling_percent_of_conductivity": 20}, "structure": {"cell": {"a": 8.852, "b": 11.364, "c": 5.233}, "sites": [["Ca", "4c", 0, 0.1094, 0.25], ["Ca", "8g", 0.2027, 0.3891, 0.25], ["Sn", "4c", 0, 0.6932, 0.25], ["H", "8e", 0.1516, 0, 0]], "relaxed_in": "r²SCAN", "starting_structure": "a measured one from the Crystallography Open Database"}, "ground_state": {"method": "r²SCAN", "program": "dft", "energy_above_hull_meV_per_atom": 0, "magnetic_order": "none"}, "notes_on_the_results": {"notes": ["The conductivity would be 28% higher without four-phonon scattering, and unchanged in the relaxation-time approximation.", "Our own correction for the longest sound waves, which phono3py's mesh samples poorly, gives 11% of the conductivity.", "The grains' walls are taken to scatter every phonon. The conductivity in grains includes 0.25 W/(m K) of tunnelling, which was calculated again with the walls' scattering added to the modes' widths. The values by axis within one grain include tunnelling.", "Tunnelling isn't calculated again for the mean values without four-phonon scattering and with one isotope of each element, but is held at 0.25 W/(m K).", "By the fitted force constants, the lowest optical mode at Γ is 51 cm⁻¹, with 79% of its kinetic energy on Ca (60% on Ca2 and 20% on Ca1) and 20% on Sn; and the lowest mode of the waves that double the cell, at the zone-boundary point q = (1, 0, 0) ≡ (0, 1, 0), is 17 cm⁻¹, with 64% of its kinetic energy on Ca (64% on Ca2) and 36% on Sn. Under 40 cm⁻¹ the fit can be off by tens of cm⁻¹, and can hide a weak instability. A mode can be low because its atoms are heavy, so these shares needn't show which atom is held most loosely.", "At 600 K its phonons are strongly damped. Heat then also shifts their frequencies, which is left out, and can change the value by a third or more.", "A separate calculation of its harmonic spectrum, by frozen waves, found no imaginary mode at its own wavevectors.", "The remaining notes are on the crystal's structure and ground state.", "In r²SCAN, a gap as narrow as this crystal's is often half the real one, or less."]}, "run_times": {"this_property": ["Drawing of randomly displaced supercells: 2 s on 4 vCPUs (AMD EPYC).", "r²SCAN single point, 122 runs: from 13 s (36 atoms, 30 k-points) to 63 s (60 atoms, 36 k-points) on 16 vCPUs (AMD EPYC), summing to 61 min.", "r²SCAN DFPT permittivity and Born charges with their ground state (12 atoms, 175 k-points, further k-points of its own for the field's response): 58 s on 16 vCPUs (AMD EPYC).", "phono3py and FourPhonon, phonon Boltzmann transport with three-phonon scattering and randomly sampled four-phonon processes, after a fit of force constants to given forces (12 atoms, 770 three-phonon q-points): 4.0 min on 16 vCPUs (AMD EPYC).", "Together these used 18 vCPU-hours."]}}